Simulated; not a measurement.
{"formula": "C4H8N4", "space_group": "P2_1/c", "property": "orbital make-up of the electronic states", "method": {"name": "r²SCAN+rVV10, with Löwdin's projections of the states", "program": "our DFT code", "known_error": "In our tests on 61 crystals, our DFT code and VASP agreed within 0.05 eV on a centre and 1 point on a share nine times in ten, but another choice of orbitals often changes a share by 10 to 60% of itself, and typically moves a centre by 0.1 eV, or by 0.3 for an early metal's d and 0.7 for a metal's p."}, "notes": ["Our DFT code projects the states on free atoms' orbitals, made orthogonal by Löwdin's method, and our own script averages over energy, so counts and shares are approximate.", "A shell's centre is the mean energy of the middle 80% of its filled states, over all its element's atoms, and its marks are the means around their 10% and 90% points. Its count includes its share of the bonds, so a formally empty shell has one too.", "What a shell has below the lowest energy that is counted, as in the 2s bands of N, O and F, is left out, so its count can be short.", "Energies are from the valence-band top, and states are counted down to −12 eV. A shell may have gaps between its marks, so its centre is a mean and needn't be a level. Weight in a distant band can pull a mark far out, and the centre too.", "The shares of the highest filled and the lowest empty state are means over any states that are degenerate with them. Those within 0.3 eV can differ, since a flatter band nearby can outweigh that state.", "The rest of the states lies in shells that aren't named, such as most elements' outer s, or in no orbital, as between the atoms.", "The remaining notes are on the crystal's structure and ground state.", "In a crystal of molecules, the gap in r²SCAN+rVV10 was typically 35 to 45% narrower than by G₀W₀ in our tests."], "structure": {"cell": {"a": 5.713, "b": 7.527, "c": 12.402, "beta": 94.49}, "sites": [["C", "4e", 0.0365, 0.0884, 0.2237], ["C", "4e", 0.1555, 0.6524, 0.4308], ["C", "4e", 0.2115, 0.7236, 0.5407], ["C", "4e", 0.2331, 0.0718, 0.3077], ["H", "4e", 0.0665, 0.6999, 0.5911], ["H", "4e", 0.1689, 0.0203, 0.3819], ["H", "4e", 0.2401, 0.6327, 0.0395], ["H", "4e", 0.2727, 0.1316, 0.6504], ["H", "4e", 0.3147, 0.2007, 0.3253], ["H", "4e", 0.3891, 0.1867, 0.0991], ["H", "4e", 0.3682, -0.017, 0.2804], ["H", "4e", 0.3704, 0.6592, 0.576], ["N", "4e", 0.0555, 0.1721, 0.127], ["N", "4e", 0.1758, 0.5225, 0.2746], ["N", "4e", 0.2458, 0.2307, 0.5937], ["N", "4e", 0.2973, 0.5622, 0.3727]], "relaxed_in": "r²SCAN+rVV10", "starting_structure": "a measured one from the Crystallography Open Database"}, "values": {"filled_shells": {"C 2p": {"electrons_per_atom": 2.7, "centre_eV": -4.68, "lower_mark_eV": -7.9, "upper_mark_eV": -1.4}, "H 1s": {"electrons_per_atom": 0.6, "centre_eV": -4.94, "lower_mark_eV": -8.3, "upper_mark_eV": -2.7}, "N 2p": {"electrons_per_atom": 3.5, "centre_eV": -3.97, "lower_mark_eV": -9.1, "upper_mark_eV": -0.4}}, "shares_within_0.3_eV_of_the_valence_band_top_percent": {"N 2p": 62, "C 2p": 26, "H 1s": 4, "the rest": 8}, "shares_within_0.3_eV_of_the_conduction_band_bottom_percent": {"C 2p": 43, "N 2p": 35, "H 1s": 14, "the rest": 8}, "shares_of_the_highest_filled_state_percent": {"N 2p": 72, "C 2p": 14, "H 1s": 2, "the rest": 11}, "shares_of_the_lowest_empty_state_percent": {"C 2p": 47, "N 2p": 29, "H 1s": 16, "the rest": 7}}, "ground_state": {"method": "r²SCAN+rVV10", "program": "our DFT code", "energy_above_hull_meV_per_atom": 200, "magnetic_order": "none"}, "notes_on_the_results": {"notes": ["The remaining notes are on the crystal's structure and ground state.", "Its volume ends 8% smaller than in the measured structure from which it began. The calculation leaves out thermal and zero-point expansion."]}, "run_times": {"this_property": ["Our DFT code, r²SCAN+rVV10 single point with density of states (64 atoms, 60 k-points, 400-point k-mesh for the density of states): 2.8 min on 16 vCPUs (Intel Xeon)."]}}